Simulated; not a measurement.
{"formula": "Fe3Ga2", "space_group": "R-3m", "property": "band gap", "method": {"name": "HSE06, without phonons or spin–orbit coupling", "program": "dft", "known_error": "In our tests HSE06 closed several narrow gaps, of up to 0.3 eV, and an optical one of 0.75 eV. A zero can also be false where the real crystal has a lower symmetry."}, "notes": ["The remaining notes are on the crystal's structure and ground state.", "r²SCAN puts the magnetic metals Cr, Fe and Co too low in energy beside many of their compounds, so one that has been made can seem unstable, most of all where that element is among its competing phases.", "r²SCAN can give a metal moments that are too large, or that the real one lacks, and can choose the wrong order."], "structure": {"cell": {"a": 4.134, "c": 12.832}, "sites": [["Fe", "3a", 0, 0, 0], ["Fe", "6c", 0, 0, 0.1918], ["Ga", "6c", 0, 0, 0.3993]], "relaxed_in": "r²SCAN", "starting_structure": "a calculated one from the Alexandria database"}, "values": {"band_gap_eV": 0.0}, "ground_state": {"method": "r²SCAN", "program": "dft", "energy_above_hull_meV_per_atom": 50, "band_gap_eV": 0.0, "magnetic_order": "ferromagnetic"}, "notes_on_the_results": {"notes": ["Neither spin has a gap at the Fermi level in HSE06."]}, "run_times": {"this_property": ["HSE06 single point with band energies (5 atoms, 245 k-points, bands at 8 k-points, spin-polarised): 3.9 min on 16 vCPUs (AMD EPYC).", "HSE06 single point (5 atoms, 245 k-points, spin-polarised): 79 s on 16 vCPUs (AMD EPYC).", "Together these used 83 vCPU-minutes."]}}